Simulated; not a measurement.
{"fragment": "SiF2I2", "formula": "SiF2I2", "face": "δ-Ni₂Si(100)", "about": "Part of a network of reactions for the thermal atomic layer deposition of Ni2Si on itself. The slab was cut from the crystal at rev-vdW-DF2's lattice (a = 5.016, b = 3.715, c = 7.040 Å), and is 6.9 Å thick, with its lowest 44% of atoms held and Ni outermost. In rev-vdW-DF2 it had the lowest surface energy, by only 1 to 3%, of 57 endings of 9 low-index faces that aren't polar, each in its smallest cell, at chemical potentials midway between those of the film's equilibria with its two neighbouring solids. In rev-vdW-DF2's tests of this slab with Cl, CO and an adatom, a finer k-mesh than the energies' moved an energy of adsorption by up to 0.007 eV (0.5%), a wider cell (where the site was the same) by 0.009 eV (0.7%), and more held layers by 0.07 eV (5.0%), where the percentages are of those energies' mean size. The film is taken to be this form of the crystal, though it may grow in another, or be amorphous.", "method": "Plane-wave PAW DFT. rev-vdW-DF2 made the structures and vibrations, from starts that learned potentials proposed, and r²SCAN+rVV10, optB88-vdW and RPBE are single points on those structures. optB88-vdW is close kin to rev-vdW-DF2, so their agreement shows little, and RPBE has no dispersion, so it binds large fragments too weakly. A star marks what is adsorbed. Each fragment is alone in its cell on a clean face, where a film that grows is crowded and rough. Energies are electronic, with no zero-point energy unless they say so. The slab is Ni48Si24, with its lowest 32 atoms held, in a cell of 1.05 nm² by 25 Å, with a dipole correction. Its k-mesh is 2×2 shifted for structures and 3×3 for energies, which are extrapolated from a Gaussian smearing of 0.2 eV. Each energy had a search for lower electronic states. rev-vdW-DF2's also tested for a magnet, and the other methods have spin only where it found one. Free molecules and solids were relaxed in rev-vdW-DF2 too, in cells and meshes of their own, and each method has one cutoff for them and the slab. Atoms count as bonded within 1.22 times the sum of their covalent radii plus 0.1 Å, and hollows of different stacking aren't told apart. Wavenumbers are with the slab held still, so by the reduced mass the stretch of a bond to one of its atoms is too low, by up to about half where that atom is much the lighter.", "search": "The learned potential PET-MAD relaxed 112 starts, which were made by bringing the free molecule down onto the face, so a form that lies behind a barrier isn't among them. It then tried 96 changes to the lowest. Another learned potential relaxed 144 more starts. DFT relaxed 5 of the proposed structures.", "known_errors": ["Against 9 binding energies of H, O and small molecules on Ru, Rh and Ir, derived from measurements, the mean absolute error was 0.33 eV (29% of the mean size) in rev-vdW-DF2, 0.49 (43%) in r²SCAN+rVV10, 0.33 (29%) in optB88-vdW and 0.29 (25%) in RPBE. In rev-vdW-DF2, all of them were too strong. RPBE's error is mostly that of NH₃ and two alkanes, which it binds too weakly or not at all. In rev-vdW-DF2, 7 differences between them of over 0.2 eV (0.61 on average) were 25% off, and 100% had the right sign. So rev-vdW-DF2 missed our pass mark (0.2 eV and 25%, with differences under 50% off and 85% right in sign). Trends between faces are barely tested. No measured case had a halogen, a precursor or a large ligand, or was on Mo or a compound.", "A random 75 early fragments were searched again, about three times as hard and from another seed. In rev-vdW-DF2 that found a state over 0.1 eV lower (3% of a mean formation energy) in 6 of them, by at most 0.8 eV. The larger ones among them had had about 50 to 65 starts on PET-MAD, where later ones have 112."], "adsorption_energy_eV": {"reaction": "SiF2I2(g) → SiF2I2*", "rev-vdW-DF2": -1.44, "r²SCAN+rVV10": -1.64, "optB88-vdW": -1.47, "RPBE": -0.44, "range": "1.20 eV, 96% of their mean size (0.20 eV without RPBE)", "signs": "agree"}, "formation_energy_eV": {"reaction": "2 HF(g) + SiH4(g) + 2 HI(g) → SiF2I2* + 4 H2(g)", "rev-vdW-DF2": -5.2, "r²SCAN+rVV10": -5.63, "optB88-vdW": -5.37, "RPBE": -3.81, "range": "1.82 eV, 36% of their mean size (0.43 eV without RPBE)", "signs": "agree"}, "desorption": {"about": "Whole, by detailed balance with an ideal gas, assuming that every collision sticks with no barrier, on 15 sites a nm². It may react sooner. The adsorbate's atoms vibrate harmonically on a rigid slab, with imaginary modes and those under 50 cm⁻¹ raised to that, which understates the entropy of what is loosely bound.", "°C": [200, 300, 400], "rev-vdW-DF2_zero_point_change_on_adsorbing_eV": 0.01, "free_energy_of_adsorption_at_10_Pa_eV": {"rev-vdW-DF2": [-0.1, 0.17, 0.43], "r²SCAN+rVV10": [-0.29, -0.03, 0.24], "optB88-vdW": [-0.13, 0.14, 0.4]}, "log10_rate_constant_per_s": {"rev-vdW-DF2": [2.6, 5.1, 6.8], "r²SCAN+rVV10": [0.5, 3.4, 5.3], "optB88-vdW": [2.3, 4.8, 6.6], "range": [2.1, 1.7, 1.5]}, "unbound_at_this_structure_or_too_weakly_bound_for_a_rate_in": ["RPBE"]}, "in_rev-vdW-DF2": {"bonded": "I to 1 Ni (×2)", "bonds_to_the_slab_Å": {"I4–Ni(s)": [2.53], "I5–Ni(s)": [2.53]}, "own_bonds_Å": {"F1–Si2": 1.59, "Si2–F3": 1.59, "Si2–I4": 2.47, "Si2–I5": 2.47}, "bader_charge_e": 0.12, "bader_charges_e": {"F1": -0.85, "Si2": 2.42, "F3": -0.84, "I4": -0.3, "I5": -0.3}, "work_function_eV": {"clean": 4.95, "with_it": 4.36}, "d_band_centre_of_the_bonded_atoms_when_clean_eV": -1.34, "largest_move_of_a_slab_atom_Å": 0.09, "wavenumbers_cm-1": "22 23 27 40 75 91 95 147 164 183 192 333 409 830 915", "poses_and_their_eV_above_it_on_the_structures_mesh": [["I to 1 Ni (×2)", 0.0], ["I to 1 Ni (×2)", 0.03], ["I to 1 Ni (×2)", 0.38]], "structure_Å": "F1 0.00 0.00 2.60; Si2 0.99 1.05 3.27; F3 0.85 0.90 4.85; I4 3.30 0.50 2.58; I5 0.32 3.33 2.59; Ni(s) 3.14 0.63 0.06; Ni(s) 0.46 3.17 0.06"}, "run_times": ["a search for a fragment's poses with the learned potential PET-MAD (77 atoms): 607 s on 16 vCPUs (AMD EPYC).", "relaxations with a learned potential, and not DFT (77 atoms): 27 s on one shared H100.", "rev-vdW-DF2 relaxation of a slab, 6 runs (72 to 77 atoms): 23 to 326 s each on 16 vCPUs (AMD EPYC, Intel Xeon).", "rev-vdW-DF2 single point on a slab, with a search for lower electronic states, 3 runs (72 to 77 atoms): 17 to 405 s each on 16 vCPUs (AMD EPYC).", "r²SCAN+rVV10 single point on a slab, with a search for lower electronic states, 2 runs (72 to 77 atoms): 100 to 132 s each on 16 vCPUs (AMD EPYC).", "optB88-vdW single point on a slab, with a search for lower electronic states, 2 runs (72 to 77 atoms): 37 to 50 s each on 16 vCPUs (AMD EPYC).", "RPBE single point on a slab, with a search for lower electronic states, 2 runs (72 to 77 atoms): 30 to 38 s each on 16 vCPUs (AMD EPYC).", "rev-vdW-DF2 force constants of an adsorbate by finite differences in the DFT code (77 atoms): 621 s on 16 vCPUs (AMD EPYC)."]}